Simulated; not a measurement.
{"formula": "La3AlSn", "space_group": "C2/m", "property": "relaxed structure and formation energy", "method": {"name": "r²SCAN", "program": "dft", "known_error": "On alloys and other crystals with few anions or none in our tests, it missed measured formation enthalpies by 0.05 eV per atom and volumes by 1.5% on average. Its competing phases and elements may have used any of our builds. Put on one zero, their energies agreed within 0.13 meV per atom in nine of ten, but about one magnetic run in fifty ended in another state."}, "notes": ["A learned potential took the relaxation's first steps, and DFT finished it. No distortion of lower symmetry was looked for, except any that an order of spins or orbitals brings, so the crystal may be unstable against one.", "The values with spin–orbit coupling rest on a further run, with no atom moved and the spins started along c. All the others leave it out.", "The hull is built from a list of measured and predicted phases of these elements, in the same method. Most of those were relaxed by a learned potential and then loosely by DFT, which in a few left the potential's cell as it was.", "The states at the Fermi level are averaged over about 0.1 eV.", "A label such as La1 counts that element's sites, in the structure's order.", "The formation energy is relative to double hcp La, fcc Al and grey Sn.", "Our list of phases has no other structure of this formula, so none was compared.", "r²SCAN puts grey tin, the reference for Sn, about 0.1 eV per atom too far below white tin, the metal (against the real difference in Mehl et al., arXiv:2010.07168). So a metal's formation energy can be about 0.1 eV too high for each Sn atom, as our fit to measured intermetallics also finds, with a wide scatter. That changes its energy above the hull only where elemental Sn is a competing phase.", "r²SCAN can give a metal moments that are too large, or that the real one lacks, and can choose the wrong order."], "caution": "Some of these results are doubtful; see the notes after them.", "values": {"formation_energy_eV_per_atom": -0.556, "energy_above_hull_meV_per_atom": 78, "cohesive_energy_eV_per_atom": 4.28, "band_gap_eV": 0.0, "states_at_fermi_level_per_eV_per_atom": 0.55, "unenhanced_sommerfeld_coefficient_mJ_per_K2_per_mol_of_atoms": 1.31, "density_g_per_cm3": 5.65, "volume_Å3_per_atom": 33.05, "magnetic_order": "ferromagnetic", "kind_of_order_is_decided_in_this_method": false, "net_moment_μB_per_formula_unit": 1.17, "formation_energy_with_spin_orbit_eV_per_atom": -0.558, "band_gap_with_spin_orbit_eV": 0.0, "states_at_fermi_level_with_spin_orbit_per_eV_per_atom": 0.56, "dimensions_of_bonding": 3, "is_polar": false, "nearest_neighbours_Å": {"Al–Al": 2.72, "La–Al": 3.21, "La–Sn": 3.32}, "neighbours": {"La1": "4 Sn (2 at 3.37 and 2 at 3.44 Å), 7 La (1 at 3.38 and 6 at 4.08 to 4.21 Å) and 1 Al at 3.47 Å", "La2": "3 Al (2 at 3.28 and 1 at 3.40 Å), 3 Sn (2 at 3.33 and 1 at 3.36 Å) and 6 La (2 at 3.86, 2 at 4.02 and 2 at 4.21 Å)", "La3": "3 Al (1 at 3.21 and 2 at 3.22 Å), 7 La (1 at 3.25 and 6 at 3.86 to 4.20 Å) and 1 Sn at 3.32 Å", "Al": "2 Al at 2.72 Å (107° apart) and 7 La at 3.21 to 3.47 Å", "Sn": "8 La at 3.32 to 3.44 Å"}, "shortest_distances_of_other_pairs_Å": {"Sn–Sn": 3.98}, "lowest_mixture_of_other_formulas": [{"formula": "La5Sn3", "space_group": "P6_3/mcm", "share_of_atoms": 0.533, "formation_energy_eV_per_atom": -0.832, "structure_is_from": "the Materials Project"}, {"formula": "LaAl", "space_group": "Cmcm", "share_of_atoms": 0.333, "formation_energy_eV_per_atom": -0.466, "structure_is_from": "the Materials Project"}, {"formula": "La3Al", "space_group": "P6_3/mmc", "share_of_atoms": 0.133, "formation_energy_eV_per_atom": -0.259, "structure_is_from": "the Materials Project"}], "energy_above_that_mixture_meV_per_atom": 78}, "structure": {"cell": {"a": 16.828, "b": 4.371, "c": 9.03, "beta": 95.67}, "sites": [["La", "4i", 0.0472, 0, 0.1741], ["La", "4i", 0.2382, 0, 0.8125], ["La", "4i", 0.4051, 0, 0.4456], ["Al", "4i", 0.2136, 0, 0.4342], ["Sn", "4i", 0.3931, 0, 0.0768]], "relaxed_in": "r²SCAN", "before_relaxation": {"source": "a calculated one from the Alexandria database", "space_group": "C2/m", "cell": {"a": 16.809, "b": 4.36, "c": 8.94, "beta": 95.81}, "sites": [["La", "4i", 0.0465, 0, 0.178], ["La", "4i", 0.2372, 0, 0.8145], ["La", "4i", 0.4047, 0, 0.445], ["Al", "4i", 0.2136, 0, 0.432], ["Sn", "4i", 0.3948, 0, 0.0753]]}}, "notes_on_the_results": {"notes": ["The magnetic order is undecided, since the lowest states are too close to rank with confidence."]}, "run_times": {"relaxation_and_ground_state": ["The learned potential PET-MAD, first guess at the structure, which DFT may not use (10 atoms): 14 s on 4 vCPUs (Intel Xeon).", "r²SCAN single point, 2 runs (10 atoms): 20 s (108 k-points, light settings) and 38 s (36 k-points, spin-polarised) on 4 vCPUs (Intel Xeon).", "r²SCAN single point, 30 runs (spin-polarised): from 12 s (10 atoms, 108 k-points, light settings) to 1.9 min (20 atoms, 64 k-points, light settings) on 16 vCPUs, summing to 18 min.", "r²SCAN relaxation, 2 runs (144 k-points, spin-polarised): 55 s (10 atoms, 7 steps) and 3.0 min (20 atoms, 5 steps) on 16 vCPUs (Intel Xeon).", "r²SCAN single point with band energies (10 atoms, 288 k-points, bands at 180 k-points, spin-polarised): 41 s on 16 vCPUs (AMD EPYC).", "r²SCAN single point with density of states (10 atoms, 80 k-points, 640-point k-mesh for the density of states, spin-polarised): 91 s on 16 vCPUs (Intel Xeon).", "r²SCAN+SOC single point with density of states (10 atoms, 80 k-points, 640-point k-mesh for the density of states): 88 s on 16 vCPUs (AMD EPYC).", "Together these used 6.9 vCPU-hours."]}}